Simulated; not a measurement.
{"series": "Si(CH3)2*, on the clean faces of conductors", "what_changes": "the face", "about": "These values are gathered from the members' own records, and the series may have further members that aren't given here. A pair of members is compared in the methods that have both. The methods disagree on it if two put it in opposite orders, each by more than any stated margin, and it's otherwise too close to tell if one is within that margin. Signs are counted likewise. A percentage is null where the mean size is within the margin. Agreement between methods doesn't show that they're right.", "quantities": [{"quantity": "the energy of 2 CH4(g) + SiH4(g) → Si(CH3)2* + 3 H2(g), in eV", "methods_and_checks": ["Plane-wave PAW DFT. rev-vdW-DF2 made the structures and vibrations, from starts that learned potentials proposed, and r²SCAN+rVV10, optB88-vdW and RPBE are single points on those structures. optB88-vdW is close kin to rev-vdW-DF2, so their agreement shows little, and RPBE has no dispersion, so it binds large fragments too weakly. A star marks what is adsorbed. Each fragment is alone in its cell on a clean face, where a film that grows is crowded and rough. Energies are electronic, with no zero-point energy unless they say so. Against 9 binding energies of H, O and small molecules on Ru, Rh and Ir, derived from measurements, the mean absolute error was 0.33 eV (29% of the mean size) in rev-vdW-DF2, 0.49 (43%) in r²SCAN+rVV10, 0.33 (29%) in optB88-vdW and 0.29 (25%) in RPBE. In rev-vdW-DF2, all of them were too strong. RPBE's error is mostly that of NH₃ and two alkanes, which it binds too weakly or not at all. In rev-vdW-DF2, 7 differences between them of over 0.2 eV (0.61 on average) were 25% off, and 100% had the right sign. So rev-vdW-DF2 missed our pass mark (0.2 eV and 25%, with differences under 50% off and 85% right in sign). Trends between faces are barely tested. No measured case had a halogen, a precursor or a large ligand, or was on Mo or a compound."], "members": [{"member": "Co(0001)", "rev-vdW-DF2": -0.54, "r²SCAN+rVV10": -0.48, "optB88-vdW": -0.49, "RPBE": 0.42}, {"member": "Cu(111)", "rev-vdW-DF2": 0.18, "r²SCAN+rVV10": 0.08, "optB88-vdW": 0.21, "RPBE": 1.03}, {"member": "Ir(111)", "rev-vdW-DF2": -1.47, "r²SCAN+rVV10": -1.67, "optB88-vdW": -1.42, "RPBE": -0.49}, {"member": "Mo(110)", "rev-vdW-DF2": -0.67, "r²SCAN+rVV10": -0.77, "optB88-vdW": -0.58, "RPBE": 0.24}, {"member": "Ni(111)", "rev-vdW-DF2": -0.77, "r²SCAN+rVV10": -0.72, "optB88-vdW": -0.74, "RPBE": 0.19}, {"member": "Pt(111)", "rev-vdW-DF2": -1.69, "r²SCAN+rVV10": -1.91, "optB88-vdW": -1.67, "RPBE": -0.69}, {"member": "Ru(0001)", "rev-vdW-DF2": -1.03, "r²SCAN+rVV10": -1.2, "optB88-vdW": -0.92, "RPBE": 0.01}, {"member": "W(110)", "rev-vdW-DF2": -0.8, "r²SCAN+rVV10": -0.98, "optB88-vdW": -0.67, "RPBE": 0.11}, {"member": "η₂-CuAl(001)", "rev-vdW-DF2": 0.07, "r²SCAN+rVV10": 0.29, "optB88-vdW": -0.02, "RPBE": 0.75}, {"member": "θ-CuAl₂(001)", "rev-vdW-DF2": 0.03, "r²SCAN+rVV10": 0.02, "optB88-vdW": 0.0, "RPBE": 0.67}, {"member": "θ-CuAl₂(101)", "rev-vdW-DF2": 0.26, "r²SCAN+rVV10": 0.17, "optB88-vdW": 0.27, "RPBE": 0.98}], "agreement": {"margin": 0.05, "all methods but RPBE": {"on_each_member's_sign": {"agree": 9, "disagree": 0, "too_close_to_tell": 2}, "on_each_pair's_order": {"agree": 50, "disagree": 3, "too_close_to_tell": 2}}, "all methods": {"on_each_member's_sign": {"agree": 4, "disagree": 4, "too_close_to_tell": 3}, "on_each_pair's_order": {"agree": 49, "disagree": 3, "too_close_to_tell": 3}}, "r²SCAN+rVV10 against rev-vdW-DF2": {"on_each_member's_sign": {"agree": 10, "disagree": 0, "too_close_to_tell": 1}, "on_each_pair's_order": {"agree": 50, "disagree": 2, "too_close_to_tell": 3}, "mean_difference": -0.0673, "mean_absolute_difference_as_percent_of_the_mean_size": 18.6, "mean_absolute_difference_in_changes_between_members_as_percent_of_their_mean_size": 19.8}, "optB88-vdW against rev-vdW-DF2": {"on_each_member's_sign": {"agree": 9, "disagree": 0, "too_close_to_tell": 2}, "on_each_pair's_order": {"agree": 53, "disagree": 0, "too_close_to_tell": 2}, "mean_difference": 0.0364, "mean_absolute_difference_as_percent_of_the_mean_size": 8.5, "mean_absolute_difference_in_changes_between_members_as_percent_of_their_mean_size": 9.2}, "RPBE against rev-vdW-DF2": {"on_each_member's_sign": {"agree": 5, "disagree": 4, "too_close_to_tell": 2}, "on_each_pair's_order": {"agree": 51, "disagree": 0, "too_close_to_tell": 4}, "mean_difference": 0.877, "mean_absolute_difference_as_percent_of_the_mean_size": 128.5, "mean_absolute_difference_in_changes_between_members_as_percent_of_their_mean_size": 20.1}}}]}